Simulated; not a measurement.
{"formula": "Bi", "space_group": "R-3m", "property": "dilute substitutional solute", "of": {"solute": "Y"}, "method": {"name": "r²SCAN+rVV10 supercell, relaxed in a fixed cell and corrected for its strain", "program": "dft", "known_error": "In pure non-magnetic metals, plain r²SCAN missed 22 measured heats of solution by 0.13 eV on average and up to 0.5, 32 changes of volume by 0.6 Å³ and up to 3.8, with transition metals' the worst, and 18 bindings with a vacancy by 0.07 eV and up to 0.2, and all three heats at saturation were 0.3 to 0.7 eV too high."}, "notes": ["One atom of Y took the place of one of Bi in a supercell of 50 atoms that repeats every 12.0 Å, and the atoms were relaxed in the fixed cell.", "No site between the atoms was calculated. Each relaxation kept its starting symmetry, so a lower form with less would have been missed. Zero-point motion and the entropy of vibrations are left out.", "The values leave out spin–orbit coupling."], "structure": {"cell": {"a": 4.52, "c": 12.042}, "sites": [["Bi", "6c", 0, 0, 0.2336]], "relaxed_in": "r²SCAN+rVV10", "starting_structure": "a measured one from the Crystallography Open Database"}, "values": {"replaces": "Bi", "heat_of_solution_from_its_element_eV": -0.83, "heat_of_solution_at_saturation_eV": 1.46, "change_of_volume_Å3_per_solute_atom": -10.7}, "ground_state": {"method": "r²SCAN+rVV10", "program": "dft", "energy_above_hull_meV_per_atom": 0, "magnetic_order": "none"}, "notes_on_the_results": {"notes": ["Its heat of solution is −0.83 eV, counted from hcp Y (space group P6_3/mmc, ferromagnetic in r²SCAN+rVV10, unlike the real metal; the moments lower it by about 40 meV per atom), so dissolving it gives off heat. At saturation the heat is 1.46 eV, with a chemical potential, counted from the element at 0 K, of −2.28 eV for Y, in equilibrium with solid YBi from the Materials Project. The higher that is, the less dissolves.", "Relaxing moves the nearest atoms: 6 Bi by between 0.31 Å inwards and 0.11 Å outwards. By the cell's stress and the host's bulk modulus, each atom of Y would shrink the crystal by 10.7 Å³, or 30% of a mean atom's volume. No moment was put on the solute."]}, "run_times": {"this_property": ["Choice of a supercell: 4 s on 16 vCPUs (AMD EPYC).", "r²SCAN+rVV10 single point, 3 runs (2 atoms, 3,125 k-points): 7 to 12 s each on 4 vCPUs (AMD EPYC), summing to 29 s.", "r²SCAN+rVV10 single point (50 atoms, 5×5×5 k-mesh): 95 s on 16 vCPUs (AMD EPYC).", "r²SCAN+rVV10 relaxation in a fixed cell, 2 runs (50 atoms, 3×3×3 k-mesh): 1.9 min (5 steps) and 2.0 min (8 steps) on 16 vCPUs (AMD EPYC).", "Together these used 90 vCPU-minutes.", "Its runs, timed or not, include those on the perfect crystal, but not any shared ones behind its elements' energies and its competing phases."]}}